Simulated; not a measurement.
{"formula": "KHgIBr2", "space_group": "P2_1/m", "property": "Bader charges", "method": {"name": "r²SCAN+rVV10, with Bader's analysis of the density", "program": "our DFT code", "known_error": "In our tests on over 100 crystals, our DFT code's and VASP's mean charges of an element differed by 0.01 e in the median, and by about 0.3 e at most, in perchlorates, where our DFT code's match a calculation with all the electrons."}, "notes": ["A Bader charge is not an oxidation state: in a salt it's usually smaller, and in an alloy it also counts how the atoms share the space.", "Our own script averages the atoms' charges, and gives any maximum of the density on a bond between two like atoms of a non-metal or metalloid to those atoms.", "The values leave out spin–orbit coupling.", "The remaining notes are on the crystal's structure and ground state.", "The gap of a halide in r²SCAN+rVV10 is typically 25 to 35% too narrow, by our tests."], "caution": "The crystal's structure or ground state is in some doubt; see the notes after the results.", "structure": {"cell": {"a": 8.137, "b": 6.087, "c": 7.304, "beta": 80.23}, "sites": [["K", "2e", 0.3827, 0.25, 0.2098], ["Hg", "2e", 0.0427, 0.25, 0.6976], ["I", "2e", 0.3733, 0.25, 0.703], ["Br", "2e", 0.7553, 0.25, 0.9102], ["Br", "2e", 0.9753, 0.25, 0.3423]], "relaxed_in": "r²SCAN+rVV10", "starting_structure": "a calculated one from the Alexandria database"}, "values": {"mean_charges_e": {"K": 0.85, "Hg": 0.63, "I": -0.39, "Br": -0.55}, "mean_basin_volumes_Å3": {"K": 22.8, "Hg": 25.3, "I": 51.5, "Br": 38.9}}, "ground_state": {"method": "r²SCAN+rVV10", "program": "our DFT code", "energy_above_hull_meV_per_atom": 40, "magnetic_order": "none"}, "notes_on_the_results": {"notes": ["The remaining notes are on the crystal's structure and ground state.", "The crystal's relaxation moved far from the starting structure."]}, "run_times": {"this_property": ["Our DFT code, r²SCAN+rVV10 single point with Bader charges (10 atoms, 120 k-points): 12 s on 16 vCPUs (Intel Xeon)."]}}